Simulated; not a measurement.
{"formula": "C12H10N4O2", "space_group": "P2_1/c", "property": "refractive index and optical absorption", "method": {"name": "r²SCAN+rVV10 by independent particles, moved to HSE06's gap, without excitons, local fields, phonons or spin–orbit coupling", "program": "dft", "known_error": "In our tests on three crystals of molecules or rare-gas atoms the refractive index was 6 to 9% too high, partly because their relaxed cells are denser than the measured ones."}, "notes": ["Local fields, which are strong in a molecule or a molecular ion, would lower the index most along its bonds, and can halve the birefringence, though they hardly changed a carbonate's.", "The onsets rest on HSE06's gap, which is too narrow in such crystals, and leave out excitons, which lower a real edge and so take back much of that error, or reverse it. In our two tests, that gap lay 0.3 and 0.4 eV above the measured edge of absorption.", "The remaining notes are on the crystal's structure and ground state.", "In a crystal of molecules, the gap in r²SCAN+rVV10 was typically 35 to 45% narrower than by G₀W₀ in our tests."], "caution": "The crystal's structure or ground state is in some doubt; see the notes after the results.", "structure": {"cell": {"a": 3.665, "b": 12.649, "c": 10.913, "beta": 101.64}, "sites": [["C", "4e", 0.0453, 0.0422, 0.4545], ["C", "4e", 0.3002, 0.2343, 0.333], ["C", "4e", 0.318, 0.6195, 0.5071], ["C", "4e", 0.3694, 0.2131, 0.4614], ["C", "4e", 0.4121, 0.6031, 0.6355], ["C", "4e", 0.4296, 0.7119, 0.4582], ["H", "4e", 0.1588, 0.1767, 0.267], ["H", "4e", 0.1636, 0.5606, 0.4456], ["H", "4e", 0.2974, 0.1222, 0.6117], ["H", "4e", 0.3385, 0.531, 0.6789], ["H", "4e", 0.3644, 0.7275, 0.3587], ["O", "4e", 0.0649, 0.534, 0.1588], ["N", "4e", 0.2522, 0.1221, 0.515], ["N", "4e", 0.4035, 0.1752, 0.7869]], "relaxed_in": "r²SCAN+rVV10", "starting_structure": "a measured one from the Crystallography Open Database"}, "values": {"refractive_index_at_long_wavelengths": 1.87, "electronic_permittivity": 3.5, "refractive_index_at_589_nm": 1.94, "refractive_index_at_589_nm_by_polarisation": {"at 9° from a": 1.71, "nearly perpendicular to the ab plane": 1.98, "along b": 2.11}, "birefringence_at_long_wavelengths": 0.345, "birefringence_at_589_nm": 0.404, "abbe_number": 16, "onset_of_direct_absorption_at_1_per_μm_eV": 3.96, "onset_above_band_gap_eV": 0.16, "onset_of_direct_absorption_at_10_per_μm_eV": 4.08, "direct_absorption_at_589_nm_per_μm": 0, "efficiency_of_an_ideal_solar_cell_0.5_μm_thick_by_direct_absorption_percent": 0.0}, "ground_state": {"method": "r²SCAN+rVV10", "program": "dft", "energy_above_hull_meV_per_atom": 209, "magnetic_order": "none"}, "notes_on_the_results": {"notes": ["Every transition is moved up by 0.80 eV, which makes the least direct gap 3.88 eV, as in HSE06. The band gap in HSE06 is 3.80 eV, and without phonons nothing is absorbed between the two.", "The transition across r²SCAN+rVV10's least direct gap, at Γ, is forbidden or nearly so: its Kane energy 2|p|²/m is under 0.01 eV. The first transition at that point whose mean Kane energy is 1 eV or more lies 0.22 eV higher.", "Some polarisation reaches 1 per μm at 3.94 eV, and at 4.30 eV all of them do, a spread of 0.36 eV. The first polarisation lies along b and the last perpendicular to the ab plane, 90° apart.", "Up to 11 eV, the mean ε₂, smoothed by 0.1 eV, has 6 peaks, of which the lowest in energy and the most prominent are 6.1 at 4.3 eV, 2.7 at 5.5 eV, 3.8 at 6.4 eV and 2.4 at 7.4 eV.", "The remaining notes are on the crystal's structure and ground state.", "Its volume ends 8% smaller and its cell's a ends 6% shorter than in the measured structure from which it began. The calculation leaves out thermal and zero-point expansion."]}, "run_times": {"this_property": ["HSE06 single point with band energies (56 atoms, 12 k-points, bands at 5 k-points): 22 s on 16 vCPUs (AMD EPYC).", "r²SCAN+rVV10 single point with independent-particle optics (56 atoms, 48 k-points, 217 bands, k·p interpolation between the k-points): 36 s on 16 vCPUs (AMD EPYC).", "r²SCAN+rVV10 single point with independent-particle optics (56 atoms, 48 k-points, 1 k-point for the optics, 76 empty bands): 27 s on 16 vCPUs (AMD EPYC).", "Together these used 23 vCPU-minutes."]}}